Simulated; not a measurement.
{"formula": "HgMnI3", "space_group": "P-1", "property": "band gap", "method": {"name": "HSE06, without phonons or spin–orbit coupling, but for the values that name the coupling", "program": "dft", "known_error": "We have no test on such magnets, and in our tests on 44 magnetic insulators of 3d metals HSE06 missed the measured gap by 0.7 eV on average."}, "notes": ["Whether the gap is direct is judged in the zone of the magnetic cell, which is twice as large as the crystal's primitive cell and folds its bands.", "Excitations within a partly filled d shell can absorb light far below this gap.", "That is with the moments along c, and is only an estimate, since a magnet's band edges may be other states in the two methods.", "The remaining notes are on the crystal's structure and ground state.", "r²SCAN+U+rVV10 can choose the wrong magnetic order, or give one to a crystal that really has none."], "caution": "The crystal's structure or ground state is in some doubt; see the notes after the results.", "values": {"band_gap_eV": 2.69, "gap_type": "indirect", "least_direct_gap_eV": 2.77, "band_gap_with_spin_orbit_eV": 2.62, "sizes_of_the_largest_moments_within_atomic_spheres_μB": {"Mn": 4.49}}, "structure": {"cell": {"a": 6.686, "b": 7.861, "c": 7.945, "alpha": 92.08, "beta": 90.79, "gamma": 114.28}, "sites": [["Hg", "2i", 0.1345, 0.4961, 0.1193], ["Mn", "2i", 0.3608, 0.0325, 0.8175], ["I", "2i", 0.1074, 0.7593, 0.6003], ["I", "2i", 0.2468, 0.0023, 0.1498], ["I", "2i", 0.4414, 0.3884, 0.7349]], "relaxed_in": "r²SCAN+U+rVV10 (U = 1.7 eV on Mn)", "starting_structure": "a calculated one from the Alexandria database"}, "ground_state": {"method": "r²SCAN+U+rVV10", "program": "dft", "energy_above_hull_meV_per_atom": 65, "band_gap_eV": 2.14, "band_gap_with_spin_orbit_eV": 2.08, "magnetic_order": "antiferromagnetic"}, "notes_on_the_results": {"notes": ["The gap with spin–orbit coupling is HSE06's, less the 0.07 eV that the coupling takes from the gap in r²SCAN+U+rVV10 on this structure.", "The remaining notes are on the crystal's structure and ground state.", "The crystal's relaxation moved far from the starting structure.", "The crystal's relaxation began in space group P1 with 10 atoms in the primitive cell, and ended within 0.03 Å of the higher symmetry of space group P-1."]}, "run_times": {"this_property": ["HSE06 single point with band energies (20 atoms, 12 k-points, bands at 7 k-points, spin-polarised): 88 s on 32 vCPUs (AMD EPYC)."]}}